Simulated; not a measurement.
{"formula": "CuSiF6", "space_group": "P-1", "property": "band gap and magnetic moments under pressure", "method": {"name": "r²SCAN, from cells of slightly less and more volume with the shape and atoms relaxed, at 0 K", "program": "dft", "known_error": "In our tests of r²SCAN on nine mostly stiff crystals without moments, the gap's dE/d ln V was on average 1.0 eV from the measured one and its dE/dP 7 meV per GPa, though a soft crystal's error per GPa can be many times that, and those tests say nothing of a magnet's slopes."}, "notes": ["The remaining notes are on the crystal's structure and ground state.", "r²SCAN can choose the wrong magnetic order, or give one to a crystal that really has none."], "caution": "Some of these results are doubtful; see the notes after them.", "values": {"gap_slope_with_pressure_meV_per_GPa": -19.7, "gap_slope_with_log_volume_eV": 0.74, "least_direct_gap_slope_with_log_volume_eV": 0.7, "log_moment_slope_with_log_volume": 0.0, "hydrostatic_bulk_modulus_GPa": 37.6}, "structure": {"cell": {"a": 4.728, "b": 4.881, "c": 5.023, "alpha": 63.03, "beta": 89.78, "gamma": 61.38}, "sites": [["Cu", "1a", 0, 0, 0], ["Si", "1f", 0.5, 0, 0.5], ["F", "2i", 0.1499, 0.1227, 0.262], ["F", "2i", 0.2635, 0.1268, 0.7298], ["F", "2i", 0.4191, 0.4184, 0.2871]], "relaxed_in": "r²SCAN", "starting_structure": "a calculated one from the Alexandria database"}, "ground_state": {"method": "r²SCAN", "program": "dft", "energy_above_hull_meV_per_atom": 2, "band_gap_eV": 1.23, "magnetic_order": "ferromagnetic", "kind_of_order_is_decided_in_this_method": false}, "notes_on_the_results": {"notes": ["With 2% less and more volume (steps of 0.02 in ln V), and the shape and atoms relaxed, in the same magnetic order, the pressure changes by +0.80 and −0.70 GPa, which is a bulk modulus of 37.6 GPa. Each 1% of volume changes a by 0.42%, b by 0.55% and c by 0.13%, and the angles too.", "The r²SCAN gap changes by −15 meV when squeezed and by +14 meV when stretched, so dE/d ln V is 0.74 eV and dE/dP is −19.7 meV per GPa.", "The least direct gap changes by −15 meV when squeezed and by +13 meV when stretched, so its dE/d ln V is 0.70 eV and its dE/dP is −18.7 meV per GPa.", "The integral of the spin density's size, which is 0.13 μB per atom, changes by −0.01% when squeezed and by 0.00% when stretched, so d ln m/d ln V is 0.00. The net moment doesn't change.", "A slope of under 1 eV in the volume is within the method's error, so even its sign is unsure.", "The remaining notes are on the crystal's structure and ground state.", "The crystal's relaxation began in space group R-3 with 8 atoms in the primitive cell, and didn't keep that symmetry.", "The magnetic order is undecided, since the lowest states are too close to rank with confidence.", "The gap depends on the order: in r²SCAN and on the same k-points, another state, with opposed spins and no net moment, has a gap that is 0.09 eV wider.", "Without a U, the gap in r²SCAN of a compound with moments on an open d shell can be several times too narrow."]}, "run_times": {"this_property": ["r²SCAN relaxation in a fixed cell, 11 runs (8 atoms, 448 k-points, spin-polarised): from 12 s (1 step) to 32 s (5 steps) on 16 vCPUs (AMD EPYC), summing to 4.2 min.", "r²SCAN single point with band energies, 3 runs (8 atoms, 448 k-points, bands at 115 k-points, spin-polarised): 12 to 14 s each on 16 vCPUs (AMD EPYC), summing to 40 s.", "Together these used 78 vCPU-minutes."]}}